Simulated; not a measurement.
{"formula": "ScAuZnAl", "space_group": "F-43m", "property": "relaxed structure and formation energy", "method": {"name": "r²SCAN", "program": "our DFT code", "known_error": "On alloys and other crystals with few anions or none in our tests, it missed measured formation enthalpies by 0.05 eV per atom and volumes by 1.5% on average. Its competing phases and elements may have used any of our builds. Put on one zero, their energies agreed within 0.13 meV per atom in nine of ten, but about one magnetic run in fifty ended in another state."}, "notes": ["A learned potential took the relaxation's first steps, and DFT finished it. No distortion of lower symmetry was looked for, except any that an order of spins or orbitals brings, so the crystal may be unstable against one.", "The values with spin–orbit coupling rest on a further run, with no atom moved. All the others leave it out. In our tests on six compounds, our DFT code and VASP differed by 0.01 eV per atom on average in the coupling's effect on the formation energy.", "The hull is built from a list of measured and predicted phases of these elements, in the same method. Most of those were relaxed by a learned potential and then loosely by DFT, which in a few left the potential's cell as it was.", "In our tests the cohesive energies of 22 transition metals missed by 0.4 eV per atom on average, and a compound carries its elements' errors in proportion.", "The states at the Fermi level are averaged over about 0.1 eV.", "The formation energy is relative to hcp Sc (ferromagnetic in r²SCAN, unlike the real metal; the moments lower that metal by about 40 meV per Sc atom), fcc Au, hcp Zn and fcc Al.", "Our list of phases has no other structure of this formula, so none was compared."], "structure": {"cell": {"a": 6.458}, "sites": [["Sc", "4a", 0, 0, 0], ["Au", "4c", 0.25, 0.25, 0.25], ["Zn", "4d", 0.75, 0.75, 0.75], ["Al", "4b", 0.5, 0.5, 0.5]], "relaxed_in": "r²SCAN", "before_relaxation": {"source": "a calculated one from the Open Quantum Materials Database", "space_group": "F-43m", "cell": {"a": 6.511}, "sites": [["Sc", "4a", 0, 0, 0], ["Au", "4c", 0.25, 0.25, 0.25], ["Zn", "4d", 0.75, 0.75, 0.75], ["Al", "4b", 0.5, 0.5, 0.5]]}}, "values": {"formation_energy_eV_per_atom": -0.569, "energy_above_hull_meV_per_atom": 65, "cohesive_energy_eV_per_atom": 3.7, "band_gap_eV": 0.0, "states_at_fermi_level_per_eV_per_atom": 0.26, "unenhanced_sommerfeld_coefficient_mJ_per_K2_per_mol_of_atoms": 0.61, "density_g_per_cm3": 8.24, "volume_Å3_per_atom": 16.84, "magnetic_order": "none", "formation_energy_with_spin_orbit_eV_per_atom": -0.587, "band_gap_with_spin_orbit_eV": 0.0, "states_at_fermi_level_with_spin_orbit_per_eV_per_atom": 0.27, "dimensions_of_bonding": 3, "is_polar": false, "nearest_neighbours_Å": {"Au–Al": 2.8, "Sc–Au": 2.8, "Sc–Zn": 2.8}, "neighbours": {"Sc": "4 Zn at 2.80 Å, 4 Au at 2.80 Å and 6 Al at 3.23 Å", "Au": "4 Sc at 2.80 Å, 4 Al at 2.80 Å and 6 Zn at 3.23 Å", "Zn": "4 Sc at 2.80 Å, 4 Al at 2.80 Å and 6 Au at 3.23 Å", "Al": "4 Au at 2.80 Å, 4 Zn at 2.80 Å and 6 Sc at 3.23 Å"}, "lowest_mixture_of_other_formulas": [{"formula": "ScAuAl", "space_group": "P-62c", "share_of_atoms": 0.632, "formation_energy_eV_per_atom": -0.824, "structure_is_from": "the Materials Project"}, {"formula": "Sc2Zn17", "space_group": "R-3m", "share_of_atoms": 0.279, "formation_energy_eV_per_atom": -0.212, "structure_is_by_analogy": true}, {"formula": "AuAl2", "space_group": "Fm-3m", "share_of_atoms": 0.059, "formation_energy_eV_per_atom": -0.483, "structure_is_from": "the Materials Project"}, {"formula": "ScAu2", "space_group": "I4/mmm", "share_of_atoms": 0.029, "formation_energy_eV_per_atom": -0.874, "structure_is_from": "the Materials Project"}], "energy_above_that_mixture_meV_per_atom": 65}, "notes_on_the_results": {"notes": ["No lower state came from starting with parallel spins."]}, "run_times": {"relaxation_and_ground_state": ["The learned potential PET-MAD, first guess at the structure, which DFT may not use (4 atoms): 16 s on 4 vCPUs (AMD EPYC).", "Our DFT code, r²SCAN single point, 4 runs (4 atoms): from 6 s (8×8×8 k-mesh, light settings) to 9 s (5×5×5 k-mesh, spin-polarised) on 4 vCPUs (Intel Xeon), summing to 30 s.", "Our DFT code, r²SCAN relaxation, 2 runs (4 atoms, 4 steps): 8 s (8×8×8 k-mesh) and 21 s (15×15×15 k-mesh) on 4 vCPUs (Intel Xeon).", "Our DFT code, r²SCAN single point with band energies (4 atoms, 9×9×9 k-mesh, bands at 132 k-points): 10 s on 4 vCPUs (Intel Xeon).", "Our DFT code, r²SCAN single point with density of states (4 atoms, 13×13×13 k-mesh): 12 s on 4 vCPUs (Intel Xeon).", "Our DFT code, r²SCAN+SOC single point with density of states (4 atoms, 13×13×13 k-mesh): 16 s on 16 vCPUs (Intel Xeon).", "Together these used 11 vCPU-minutes."]}}